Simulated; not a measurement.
{"formula": "K2ScTiAs2O", "space_group": "Immm", "property": "band gap", "method": {"name": "HSE06, without phonons or spin–orbit coupling", "program": "dft", "known_error": "In our tests HSE06 left no gap in two magnets that are measured to have one of about 1 eV or more."}, "notes": ["The calculation keeps the crystal's symmetry, so it could miss a gap that needs orbitals or charges to order, or atoms to pair.", "The remaining notes are on the crystal's structure and ground state.", "r²SCAN can give a metal moments that are too large, or that the real one lacks, and can choose the wrong order."], "caution": "The crystal's structure or ground state is in some doubt; see the notes after the results.", "structure": {"cell": {"a": 4.186, "b": 4.332, "c": 17.055}, "sites": [["K", "4i", 0, 0, 0.3211], ["Sc", "2b", 0, 0.5, 0.5], ["Ti", "2d", 0.5, 0, 0.5], ["As", "4i", 0, 0, 0.1047], ["O", "2c", 0.5, 0.5, 0]], "relaxed_in": "r²SCAN", "starting_structure": "a calculated one from the Open Quantum Materials Database"}, "values": {"band_gap_eV": 0.0, "sizes_of_the_largest_moments_within_atomic_spheres_μB": {"Ti": 0.71}}, "ground_state": {"method": "r²SCAN", "program": "dft", "energy_above_hull_meV_per_atom": 45, "band_gap_eV": 0.0, "magnetic_order": "ferromagnetic", "kind_of_order_is_decided_in_this_method": false}, "notes_on_the_results": {"notes": ["The bands touch, cross or nearly do, so any gap is under 0.05 eV.", "The band edges aren't followed once the gap has closed, so how far the bands overlap or have crossed is unknown.", "It isn't counted as a half-metal in HSE06: the minority spin has a gap of 0.47 eV, but the Fermi level lies at or beyond its lower edge.", "The remaining notes are on the crystal's structure and ground state.", "The magnetic order is undecided, since the lowest states are too close to rank with confidence."]}, "run_times": {"this_property": ["HSE06 single point with band energies, 3 runs (7 atoms, 147 k-points, spin-polarised): from 51 s (bands at 4 k-points) to 70 s (bands at 9 k-points) on 16 vCPUs (Intel Xeon), summing to 2.9 min.", "PBEsol+U single point, 2 runs (7 atoms, 25 k-points, spin-polarised): 8 s each on 4 vCPUs (Intel Xeon).", "PBEsol+U search for the lowest filling of the orbitals (7 atoms, 25 k-points, spin-polarised, light settings): 19 s on 4 vCPUs (Intel Xeon).", "Together these used 49 vCPU-minutes."]}}